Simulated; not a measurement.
{"material": "amorphous SiO₂/largely crystalline HfO₂ with an oxide layer of 50% Ba and 50% In", "family": "dipole layers between amorphous silica and largely crystalline hafnia", "design": {"dopant": "In", "codopant": "Ba", "share": 50}, "added_cations_1e14_per_cm2": {"Ba": 3.63, "In": 3.63}, "method": "Learned potentials made this structure. NEP89 quenched the two films, and PET-MAD relaxed them, and then, with every mass set to 25 u, melted the middle of the stack at 5000 K, held it at 3200 K for 4.5 ps, cooled it to 1400 K in 9 ps and then to 100 K, and relaxed it. r²SCAN at 500 eV (PAW, Γ point, dipole correction) then relaxed it for up to 12 steps, towards 0.12 eV/Å. Atoms tagged 0 stayed where the potentials put them, and those tagged 2 moved as one body. The undoped stacks' and crystalline oxides' values were calculated beforehand in the DFT code, with the same PAW files. A threshold shift is the vacuum step of a blank, which is the same stack with a layer of HfO₂, less this stack's.", "check_against_measurements": "This method missed its check: for six elements, differences between mean shifts were 0.32 V off, where 0.25 was allowed and predicting no change gives 0.44. That supports a large change's direction, and not its size. The other quantities are unchecked. No measured shift was compared for Ba. No measured shift was compared for In.", "limits": "There is no silicon channel, gate metal or fixed charge, and the layer was put at the interface by hand. The potentials have no explicit long-range electrostatics. PET-MAD's energies favour large dipoles more than r²SCAN's do, so it probably exaggerates differences between layers. The slab's free faces can set its gap. The melt's height is fixed by an assumed volume for each oxide, which the added thickness mostly repeats.", "note": "This is one small glass. Its step scatters from glass to glass by 0.6 to 1.2 V, depending on the layer, so only the mean of many is a prediction. A state's shares are as the DFT code divides it among the atoms, and another division would give other shares.", "zero_of_the_shifts": "The blank only adds HfO₂ to HfO₂, which should shift nothing, yet its vacuum step lies 0.26 ± 0.05 V from that of the stack with no layer, for an unknown cause. So the zero of these shifts is unsure by about that much, and those from the blank were mostly more negative than the measured ones.", "threshold_shift_of_all_cells_V": {"mean": -0.942, "standard_error": 0.076, "cells": 127, "mean_from_the_stack_with_no_layer": -0.672}, "r2SCAN": {"vacuum_step_hafnia_less_silica_eV": -1.893, "slab_gap_eV": 2.564, "highest_filled_state_shares": {"O": 0.94, "Si": 0.04, "Hf": 0.0, "Ba": 0.02, "In": 0.0}, "lowest_empty_state_shares": {"O": 0.57, "Si": 0.04, "Hf": 0.04, "Ba": 0.03, "In": 0.32}, "threshold_shift_V": -0.034, "largest_force_left_eV_per_angstrom": 0.12, "dopants": {"Ba": {"effective_coordination_number": 5.81, "oxygen_bond_angstrom": 2.718, "share_of_its_oxygens_on_Si": 0.55, "share_of_its_oxygens_on_Hf": 0.5}, "In": {"effective_coordination_number": 4.61, "oxygen_bond_angstrom": 2.087, "share_of_its_oxygens_on_Si": 0.58, "share_of_its_oxygens_on_Hf": 0.47}}, "Si_O_Si_bridges": 41, "oxygens_on_one_Si": 14, "O_O_bonds": 0}, "structure_from_the_learned_potentials": {"cell_angstrom": [10.5, 10.5, 29.0], "elements": "O O O O Si O O Si Si Si O O Si O O O O Si Si O O O O O Si Si O Si O O O O O Si Si Si O Si Si Si Si O O O O O O Si O O O O O O O O O O Si Si Si O O Si O O Si O O O Si O O O O O Hf O O Hf O O O O Hf O O O O O O O Hf O Hf O Hf O O Hf O O Hf Hf Hf Hf O Hf Hf O O Hf O O Hf O O O O O O Hf Hf O Hf O O O O O Hf Hf Hf O O Hf O Hf O O Hf O O O O O Ba In O O O O In In Ba In O Ba O O Ba O", "tags": "101101000001100010010001011001010111111110001101100101011110111010010001211112222122122111112211122211121112211212122121211121121212222212211222111111111111111111", "positions_angstrom": [[1.822, 6.051, 10.693], [8.428, 9.501, 7.235], [1.366, 2.575, 9.336], [1.787, 7.424, 13.102], [6.46, 1.243, 5.758], [2.936, 1.118, 10.778], [7.334, 5.438, 5.475], [0.918, 10.482, 6.272], [5.293, 10.36, 8.003], [8.407, 6.592, 5.933], [3.147, 2.494, 5.841], [9.96, 0.749, 13.689], [7.359, 7.809, 10.815], [2.041, 4.934, 5.811], [6.105, 4.55, 7.725], [6.341, 0.931, 7.35], [0.622, 0.102, 9.934], [0.314, 2.493, 8.085], [7.405, 8.448, 7.93], [5.846, 4.771, 11.894], [0.814, 1.424, 6.995], [8.409, 8.034, 5.103], [5.873, 8.886, 7.541], [4.611, 5.47, 9.721], [0.693, 5.272, 6.679], [6.493, 3.433, 11.163], [10.042, 3.373, 13.925], [3.574, 0.929, 5.886], [9.287, 2.164, 8.478], [5.546, 3.087, 9.809], [3.861, 0.274, 7.362], [4.141, 9.717, 11.908], [2.281, 0.068, 5.374], [1.194, 9.293, 9.089], [2.224, 6.085, 12.272], [9.276, 10.423, 14.931], [7.112, 7.795, 14.891], [0.758, 6.355, 9.491], [8.843, 5.31, 10.875], [0.406, 2.063, 13.447], [3.739, 10.218, 10.464], [7.872, 6.982, 7.426], [10.147, 10.115, 5.324], [5.003, 0.852, 5.088], [7.79, 6.371, 10.24], [0.43, 7.966, 9.613], [0.218, 3.897, 7.344], [9.787, 4.388, 15.184], [5.112, 10.475, 9.601], [9.927, 5.966, 5.908], [1.153, 6.205, 7.907], [2.766, 9.25, 9.563], [7.592, 0.254, 5.098], [2.11, 4.722, 13.077], [3.555, 4.084, 7.852], [9.285, 5.836, 12.309], [3.879, 6.432, 12.204], [9.557, 0.865, 16.248], [1.384, 1.477, 10.499], [6.264, 4.364, 6.093], [5.077, 6.018, 11.159], [8.044, 3.862, 10.801], [10.053, 5.327, 9.788], [4.898, 4.13, 8.765], [0.582, 1.992, 11.803], [6.743, 2.852, 5.643], [3.355, 4.049, 6.226], [9.766, 8.897, 14.887], [0.94, 9.397, 7.476], [4.732, 4.597, 5.538], [8.635, 9.6, 5.625], [7.52, 8.789, 9.509], [4.534, 9.405, 22.096], [4.959, 7.444, 16.474], [6.532, 2.942, 14.913], [2.968, 6.064, 18.174], [9.278, 4.072, 18.295], [7.302, 0.659, 23.856], [2.005, 9.403, 21.89], [0.762, 2.406, 23.479], [7.302, 7.661, 23.868], [0.662, 4.646, 16.017], [7.302, 4.154, 23.862], [4.859, 4.159, 23.905], [4.587, 0.663, 18.348], [4.859, 7.653, 23.907], [4.538, 2.408, 22.091], [8.419, 7.627, 20.273], [0.841, 0.346, 19.453], [8.121, 4.104, 20.118], [2.819, 4.116, 20.035], [0.11, 2.638, 18.808], [6.007, 2.406, 23.485], [9.781, 9.405, 22.099], [6.021, 9.09, 15.861], [5.459, 5.528, 18.646], [6.982, 2.208, 19.876], [4.86, 0.658, 23.907], [7.253, 5.914, 21.907], [6.006, 9.405, 23.488], [3.248, 0.687, 20.264], [3.264, 7.629, 20.282], [1.862, 2.184, 19.705], [0.757, 5.906, 23.481], [3.979, 4.171, 18.188], [4.529, 7.574, 18.397], [4.518, 9.531, 14.652], [3.419, 7.656, 22.376], [6.002, 5.907, 23.488], [0.174, 5.298, 18.953], [5.92, 0.474, 19.85], [8.666, 7.657, 22.39], [5.953, 7.695, 19.861], [7.252, 9.407, 21.903], [7.178, 6.073, 19.751], [4.536, 5.908, 22.088], [10.114, 4.16, 23.909], [3.928, 4.153, 16.197], [2.056, 7.659, 23.854], [5.369, 2.788, 18.858], [9.782, 5.909, 22.095], [1.756, 6.112, 19.748], [7.259, 9.323, 19.652], [7.981, 2.233, 18.14], [3.422, 4.157, 22.373], [8.552, 9.465, 18.147], [5.877, 9.276, 17.977], [2.009, 2.408, 21.89], [5.649, 0.905, 16.625], [2.056, 4.153, 23.847], [7.434, 1.823, 16.111], [3.424, 0.656, 22.374], [8.67, 4.158, 22.388], [10.115, 0.657, 23.908], [9.785, 2.41, 22.095], [0.761, 9.403, 23.48], [3.35, 9.433, 18.227], [8.672, 0.657, 22.385], [2.055, 0.654, 23.844], [5.791, 7.476, 11.141], [2.089, 9.352, 19.794], [2.006, 5.912, 21.894], [10.113, 7.654, 23.912], [7.258, 2.412, 21.901], [6.5, 2.071, 11.947], [8.121, 8.544, 11.996], [6.452, 5.413, 15.708], [3.558, 8.395, 13.317], [8.418, 0.674, 20.28], [1.855, 2.091, 14.181], [8.814, 3.627, 16.286], [7.603, 0.072, 14.956], [9.626, 0.716, 18.392], [8.801, 7.424, 13.635], [4.74, 1.521, 13.682], [2.302, 3.996, 14.996], [3.03, 2.175, 18.098], [9.97, 7.475, 17.179], [8.125, 5.78, 18.017], [9.086, 5.82, 14.988], [8.355, 0.897, 10.293], [0.872, 7.888, 19.303]]}, "structure_after_r2SCAN": {"cell_angstrom": [10.5, 10.5, 29.0], "elements": "O O O O Si O O Si Si Si O O Si O O O O Si Si O O O O O Si Si O Si O O O O O Si Si Si O Si Si Si Si O O O O O O Si O O O O O O O O O O Si Si Si O O Si O O Si O O O Si O O O O O Hf O O Hf O O O O Hf O O O O O O O Hf O Hf O Hf O O Hf O O Hf Hf Hf Hf O Hf Hf O O Hf O O Hf O O O O O O Hf Hf O Hf O O O O O Hf Hf Hf O O Hf O Hf O O Hf O O O O O Ba In O O O O In In Ba In O Ba O O Ba O", "tags": "101101000001100010010001011001010111111110001101100101011110111010010001211112222122122111112211122211121112211212122121211121121212222212211222111111111111111111", "positions_angstrom": [[1.734, 5.833, 10.629], [8.428, 9.501, 7.235], [1.365, 2.529, 9.338], [1.651, 7.12, 13.05], [6.46, 1.243, 5.758], [2.928, 0.997, 10.717], [7.334, 5.438, 5.475], [0.918, 10.482, 6.272], [5.293, 10.36, 8.003], [8.407, 6.592, 5.933], [3.147, 2.494, 5.841], [9.988, 0.251, 13.539], [7.33, 7.668, 10.829], [2.041, 4.934, 5.811], [6.105, 4.55, 7.725], [6.341, 0.931, 7.35], [0.614, 0.008, 9.862], [0.314, 2.493, 8.085], [7.405, 8.448, 7.93], [5.818, 4.629, 11.902], [0.814, 1.424, 6.995], [8.409, 8.034, 5.103], [5.873, 8.886, 7.541], [4.631, 5.453, 9.718], [0.693, 5.272, 6.679], [6.429, 3.288, 11.128], [9.923, 2.885, 13.8], [3.574, 0.929, 5.886], [9.287, 2.164, 8.478], [5.474, 3.023, 9.777], [3.861, 0.274, 7.362], [4.002, 9.52, 11.866], [2.281, 0.068, 5.374], [1.18, 9.191, 9.061], [2.121, 5.808, 12.204], [9.283, 9.899, 14.76], [7.099, 7.268, 14.789], [0.688, 6.274, 9.463], [8.788, 5.132, 10.751], [0.35, 1.625, 13.343], [3.702, 10.08, 10.416], [7.872, 6.982, 7.426], [10.147, 10.115, 5.324], [5.003, 0.852, 5.088], [7.672, 6.202, 10.25], [0.403, 7.888, 9.63], [0.218, 3.897, 7.344], [9.662, 3.864, 15.065], [5.094, 10.39, 9.607], [9.927, 5.966, 5.908], [1.153, 6.205, 7.907], [2.758, 9.122, 9.491], [7.592, 0.254, 5.098], [2.053, 4.411, 12.961], [3.555, 4.084, 7.852], [9.383, 5.557, 12.163], [3.782, 6.21, 12.167], [9.541, 0.309, 16.097], [1.379, 1.359, 10.428], [6.264, 4.364, 6.093], [5.066, 5.903, 11.191], [7.976, 3.698, 10.723], [9.939, 5.266, 9.616], [4.898, 4.13, 8.765], [0.512, 1.756, 11.722], [6.743, 2.852, 5.643], [3.355, 4.049, 6.226], [9.793, 8.384, 14.773], [0.94, 9.397, 7.476], [4.732, 4.597, 5.538], [8.635, 9.6, 5.625], [7.49, 8.673, 9.534], [4.392, 8.647, 21.895], [4.837, 6.861, 16.232], [6.433, 2.373, 14.838], [2.858, 5.326, 17.953], [9.174, 3.374, 18.147], [7.161, -0.099, 23.655], [1.863, 8.645, 21.689], [0.621, 1.647, 23.277], [7.161, 6.903, 23.666], [0.53, 4.164, 15.898], [7.16, 3.396, 23.661], [4.718, 3.401, 23.703], [4.477, -0.057, 18.183], [4.717, 6.895, 23.706], [4.396, 1.649, 21.89], [8.283, 6.892, 20.067], [0.742, -0.392, 19.222], [7.991, 3.375, 19.944], [2.723, 3.378, 19.834], [-0.005, 1.923, 18.67], [5.866, 1.648, 23.284], [9.639, 8.647, 21.898], [5.963, 8.533, 15.729], [5.358, 4.819, 18.379], [6.87, 1.477, 19.683], [4.719, -0.1, 23.706], [7.112, 5.156, 21.706], [5.864, 8.647, 23.287], [3.131, -0.051, 20.062], [3.157, 6.891, 20.078], [1.76, 1.457, 19.496], [0.616, 5.148, 23.28], [3.888, 3.445, 17.979], [4.405, 6.857, 18.162], [4.485, 9.117, 14.566], [3.278, 6.897, 22.174], [5.86, 5.148, 23.287], [0.063, 4.568, 18.828], [5.803, -0.248, 19.687], [8.525, 6.899, 22.188], [5.82, 6.959, 19.641], [7.11, 8.649, 21.702], [7.041, 5.341, 19.552], [4.395, 5.15, 21.887], [9.973, 3.401, 23.708], [3.848, 3.471, 15.994], [1.914, 6.901, 23.653], [5.254, 2.072, 18.703], [9.641, 5.151, 21.894], [1.664, 5.374, 19.545], [7.128, 8.592, 19.452], [7.895, 1.548, 17.969], [3.281, 3.399, 22.172], [8.383, 8.785, 17.91], [5.735, 8.583, 17.826], [1.868, 1.65, 21.689], [5.663, 0.231, 16.525], [1.914, 3.394, 23.646], [7.383, 1.215, 15.944], [3.283, -0.102, 22.172], [8.529, 3.4, 22.186], [9.974, -0.101, 23.706], [9.643, 1.651, 21.894], [0.619, 8.645, 23.279], [3.239, 8.713, 18.035], [8.531, -0.101, 22.184], [1.914, -0.104, 23.643], [5.774, 7.366, 11.275], [1.972, 8.611, 19.59], [1.865, 5.154, 21.693], [9.972, 6.896, 23.71], [7.116, 1.653, 21.7], [6.426, 1.916, 11.889], [8.185, 8.294, 12.002], [6.34, 4.848, 15.488], [3.414, 8.128, 13.222], [8.303, -0.074, 20.079], [1.789, 1.688, 14.078], [8.735, 3.022, 16.138], [7.613, -0.464, 14.747], [9.517, 0.004, 18.202], [8.785, 6.991, 13.537], [4.612, 1.144, 13.584], [2.186, 3.617, 14.842], [2.928, 1.45, 17.887], [9.825, 6.813, 16.997], [8.022, 5.079, 17.85], [8.931, 5.265, 14.831], [8.379, 0.826, 10.26], [0.774, 7.146, 19.098]]}, "run_times": ["melt and quench of 2 cells with the learned potential PET-MAD, 64 runs (162 atoms): 2,210 to 11,181 s each on 4 vCPUs (AMD EPYC, Intel Xeon).", "r²SCAN relaxation, 127 runs (162 atoms): 112 to 1,257 s each on 16 vCPUs (AMD EPYC, Intel Xeon).", "HSE06 single point, 4 runs (162 atoms): 539 to 985 s each on 16 vCPUs (AMD EPYC, Intel Xeon)."]}